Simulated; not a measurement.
{"formula": "Y2Ir2Al3", "space_group": "C2/m", "property": "plasma frequency and Fermi velocity", "method": {"name": "r²SCAN", "program": "The DFT code and BoltzTraP2 26.3.1", "known_error": "In our tests on 28 metals, its plasma frequencies missed the measured ones by 13% in the median and were mostly too high, most of all in the magnets Fe and FeSn, at 1.7 and 2.6 times the measured."}, "notes": ["BoltzTraP2 interpolated the bands from 1102 irreducible k-points. The sums over the Fermi surface are at 300 K, without spin–orbit coupling. The plasma frequency is Drude's, unscreened. All electrons are taken to have one mean free path λ, which isn't calculated. Correlations that make electrons heavier are left out."], "values": {"plasma_frequency_eV": 3.9, "rms_fermi_velocity_1e5_m_per_s": 4.93, "resistivity_times_mean_free_path_1e-16_ohm_m2": 17.6, "lowest_plasma_frequency_eV": 3.19, "highest_plasma_frequency_eV": 4.71, "resistivity_times_mean_free_path_along_best_axis_1e-16_ohm_m2": 13.7, "resistivity_times_mean_free_path_along_worst_axis_1e-16_ohm_m2": 23.1}, "structure": {"cell": {"a": 10.269, "b": 4.105, "c": 7.029, "beta": 115.38}, "sites": [["Y", "4i", 0.3556, 0, 0.2273], ["Ir", "4i", 0.365, 0, 0.7969], ["Al", "2a", 0, 0, 0], ["Al", "4i", 0.1447, 0, 0.4393]], "relaxed_in": "r²SCAN", "starting_structure": "a calculated one from the Alexandria database"}, "ground_state": {"method": "r²SCAN", "program": "dft", "energy_above_hull_meV_per_atom": 34, "magnetic_order": "none"}, "notes_on_the_results": {"notes": ["The plasma frequency is 4.71 eV along b, 3.63 at 18° from c and 3.19 at 18° from the normal to the bc plane, with a root mean square of 3.90. On their own k-mesh, these sums have 0.46 states per eV and atom at the Fermi level.", "The resistivity times λ is 13.7 × 10⁻¹⁶ Ω m² along b, 18.7 at 14° from c and 23.1 at 14° from the normal to the bc plane, with a harmonic mean of 17.6."]}, "run_times": {"this_property": ["r²SCAN single point with band energies, 5 runs (7 atoms, 384 k-points): from 8 s (bands at 144 k-points) to 16 s (bands at 1,102 k-points) on 16 vCPUs (AMD EPYC), summing to 51 s.", "BoltzTraP2, band interpolation and Boltzmann transport, 3 runs (7 atoms, 5 bands): from 4 s (144 irreducible k-points) to 7 s (1,102 irreducible k-points) on 4 vCPUs (Intel Xeon), summing to 16 s.", "Together these used 15 vCPU-minutes."]}}